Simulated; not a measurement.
{"formula": "Ba3Sc2UO9", "space_group": "P-3m1", "property": "electric field gradients and quadrupole couplings", "method": {"name": "r²SCAN", "program": "dft", "known_error": "In our tests on 74 crystals, 83 quadrupole couplings of various elements lay typically 10% from the measured ones, and within 25% four times in five, though small ones can be far off."}, "notes": ["The gradients are for atoms at rest. Vzz is the tensor's principal value of largest size. A coupling is the size of eQVzz/h, for the isotope's tabulated quadrupole moment Q (Stone, IAEA, INDC(NDS)-0833, 2021). A site's number counts its element's sites in the structure's order. The gradients are calculated with harder PAW data than usual, which can change the gradients at elements other than U by about a tenth.", "Spin–orbit coupling is left out, which can move the gradients at and beside U. In our tests it moved some heavy elements' by next to nothing, and Bi's in Bi₂Se₃ by over half.", "The remaining notes are on the crystal's structure and ground state.", "Where empty 5f levels set the gap, that in r²SCAN can be far narrower than a hybrid functional's, and we haven't tested it against measurement.", "With spin–orbit coupling a gap in r²SCAN is usually too narrow, so it needn't be nearer the real one than the gap without."], "structure": {"cell": {"a": 5.942, "c": 7.336}, "sites": [["Ba", "1a", 0, 0, 0], ["Ba", "2d", "1/3", "2/3", 0.314], ["Sc", "2d", "1/3", "2/3", 0.8486], ["U", "1b", 0, 0, 0.5], ["O", "3e", 0.5, 0, 0], ["O", "6i", 0.1647, 0.8353, 0.6643]], "relaxed_in": "r²SCAN", "starting_structure": "a calculated one, made by putting other elements into a structure from the Materials Project or the Crystallography Open Database and relaxing it with the learned potential PET-OMat"}, "values": {"sites": {"Ba1": {"Vzz_1e21_V_per_m2": 5.15, "asymmetry": 0.0, "isotope": "137Ba", "quadrupole_coupling_size_MHz": 29.4, "highest_NQR_line_MHz": 14.7}, "Ba2": {"Vzz_1e21_V_per_m2": -1.65, "asymmetry": 0.0, "isotope": "137Ba", "quadrupole_coupling_size_MHz": 9.42, "highest_NQR_line_MHz": 4.71}, "Sc": {"Vzz_1e21_V_per_m2": 0.36, "asymmetry": 0.0, "isotope": "45Sc", "quadrupole_coupling_size_MHz": 1.93, "highest_NQR_line_MHz": 0.414}, "U": {"Vzz_1e21_V_per_m2": -2.4, "asymmetry": 0.0, "Vzz_axis": "along c"}, "O1": {"Vzz_1e21_V_per_m2": -1.06, "asymmetry": 0.12, "isotope": "17O", "quadrupole_coupling_size_MHz": 0.653, "highest_NQR_line_MHz": 0.195}, "O2": {"Vzz_1e21_V_per_m2": 0.61, "asymmetry": 0.06, "isotope": "17O", "quadrupole_coupling_size_MHz": 0.38, "highest_NQR_line_MHz": 0.114}}}, "ground_state": {"method": "r²SCAN", "program": "dft", "energy_above_hull_meV_per_atom": 0, "magnetic_order": "none"}, "run_times": {"this_property": ["r²SCAN single point with electric field gradients (15 atoms, 240 k-points, 800 eV cutoff): 65 s on 4 vCPUs (Intel Xeon)."]}}